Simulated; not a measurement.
{"material": "amorphous Ge₃₀Sb₁₇S₂₈Se₂₅", "family": "selector and phase-change alloys", "design": {"base": "Se", "second": "Ge", "second_percent": 30, "third": "Sb", "third_percent": 17, "fourth": "S", "fourth_percent": 28}, "nominal_atomic_percent": {"Ge": 30.0, "S": 28.0, "Sb": 17.0, "Se": 25.0}, "method": "One cell of this glass, which learned potentials quenched from the melt and DFT then relaxed. One cell's values scatter about the glass's. The melts were cooled under a load, which was chosen to bring six trial glasses near their measured densities. So fast a quench leaves more disorder than a real glass has, and the composition may really crystallise or unmix. VASP then calculated the cells in r²SCAN+rVV10 at one k-point, without spin. A cell counts as relaxed if no force is over 0.15 eV/Å. A learned potential proposes how the ions follow a strain or a field, and directions in which it slides are pinned. That can leave one cell's modulus a fifth too high. The moduli are Voigt's averages, an upper bound. Neighbours are counted within 0.4 Å of the sum of their covalent radii but not across four-membered rings, and their means are over the atoms. The mean bond length averages each kind of bond's median. The formation energy is from the elements' crystals and molecules, whose runs had their own cutoff and k-meshes, with no correction. The electrons' responses are plain r²SCAN's. The spectrum is of independent electrons on a finer mesh, with the empty bands raised by HSE06's shift. Tauc's line is fitted where α is 100,000 to 400,000 per cm. The index is at 1550 nm, from that spectrum alone. The index leaves out the defects' absorption, below the Tauc gap or under 0.25 eV in r²SCAN. A nearly gapless cell's index can be a fifth from the others'.", "check_against_measurements": {"summary": "Against measurements on chalcogenide films and glasses, this method's mean error, and its root-mean-square error in a change, were: density 3% low and 4% (32 cases, and 1 with no value); Young's modulus 14% low and 20% (32 cases); index 7% high and 11% (18 cases); dielectric constant κ 4% high and 24% (8 cases, and 2 with no value); Tauc gap 22% low and 29% (27 cases). Over amorphous materials of all sorts, they were 1% high and 2% for 50 bond lengths, and 1% high and 13% for 53 coordination numbers. Between like materials the Tauc gap did no better than predicting no change. There were too few cases to judge dielectric constant κ. No formation energy or thermal conductivity was compared.", "properties": {"density": {"bar": "met", "least_change_taken_as_resolved": "10%"}, "Young's modulus": {"bar": "missed, with an error in a change of 20%, against a bar of 13% and 44% for predicting no change", "least_change_taken_as_resolved": "22%"}, "refractive index": {"bar": "missed, with an error in a change of 11%, against a bar of 3.5% and 22% for predicting no change", "least_change_taken_as_resolved": "13%"}, "mean bond length": {"bar": "missed, with an error in a change of 2.7% among films, against a bar of 2% and 22% for predicting no change", "least_change_taken_as_resolved": "4%"}, "mean coordination number": {"bar": "missed, with an error in a change of 13% (15% among films), against a bar of 10% and 69% for predicting no change", "least_change_taken_as_resolved": "17%"}}, "failed": {"Tauc gap, between like materials": "an error in a change of 29%, against a bar of 9% and 24% for predicting no change"}}, "atoms_in_the_cell": {"Ge": 31, "S": 29, "Sb": 18, "Se": 26}, "density_g_per_cm3": 4.372, "youngs_modulus_gpa": 23.608, "mean_coordination": 2.808, "mean_bond_length_angstrom": 2.494, "formation_energy_ev_per_atom": -0.157, "static_dielectric_constant": 18.125, "refractive_index": 3.166, "tauc_gap_ev": 1.087, "bulk_modulus_gpa": 17.943, "shear_modulus_gpa": 9.217, "electronic_dielectric_constant": 9.374, "hse06_gap_between_levels_at_gamma_ev": 1.228, "failures": [], "structure_from_the_learned_potential": {"cubic_cell_side_angstrom": 14.044, "positions_angstrom": {"Ge": [[1.365, 9.517, 2.086], [4.847, 4.19, 9.342], [13.741, 6.47, 0.771], [5.381, 5.282, 12.928], [12.82, 12.559, 8.635], [1.052, 6.884, 10.203], [4.311, 3.68, 3.961], [3.024, 13.563, 11.737], [12.762, 10.511, 10.097], [4.708, 10.513, 7.317], [9.839, 6.128, 4.511], [9.91, 11.512, 6.155], [13.162, 4.459, 7.3], [13.231, 7.062, 4.648], [5.961, 10.854, 0.201], [11.806, 10.192, 13.932], [6.405, 2.411, 1.483], [4.921, 10.727, 10.907], [12.136, 6.747, 10.914], [1.406, 9.036, 5.933], [13.317, 10.104, 4.795], [7.176, 8.233, 12.391], [11.424, 0.561, 8.604], [7.411, 13.375, 3.673], [0.559, 0.991, 6.813], [13.502, 12.465, 1.926], [2.148, 6.855, 7.135], [5.7, 10.229, 4.007], [2.759, 4.109, 6.962], [13.245, 13.74, 11.564], [2.042, 6.066, 4.033]], "S": [[2.936, 11.664, 10.488], [6.726, 11.856, 11.549], [6.24, 0.898, 5.017], [0.768, 11.472, 3.494], [2.251, 3.348, 4.833], [7.671, 6.458, 4.941], [6.911, 6.564, 14.007], [6.105, 5.937, 10.815], [11.615, 8.913, 8.937], [5.549, 5.62, 7.432], [0.709, 13.647, 8.738], [2.481, 8.616, 3.94], [6.741, 2.857, 9.559], [10.422, 4.146, 5.255], [7.897, 10.375, 3.684], [4.376, 2.416, 7.368], [7.394, 4.048, 2.639], [0.704, 4.806, 2.217], [5.555, 9.524, 9.146], [0.045, 6.632, 8.097], [9.915, 7.096, 11.569], [12.9, 8.397, 12.801], [5.384, 8.985, 5.835], [12.463, 1.699, 10.319], [13.771, 11.573, 13.949], [5.823, 12.421, 7.104], [9.356, 11.874, 8.399], [3.055, 7.268, 9.21], [12.27, 1.692, 6.863]], "Sb": [[13.468, 2.248, 0.647], [8.213, 4.509, 10.672], [6.155, 3.376, 5.943], [1.173, 4.433, 11.386], [9.196, 4.147, 7.92], [9.556, 9.204, 10.311], [4.225, 13.62, 5.682], [7.665, 8.341, 2.207], [9.3, 4.247, 1.08], [6.127, 0.108, 12.5], [10.586, 2.257, 11.85], [12.948, 4.312, 4.178], [7.814, 6.663, 7.424], [0.775, 9.281, 11.53], [11.308, 2.661, 2.496], [2.8, 4.887, 13.906], [8.781, 0.212, 8.628], [11.762, 0.242, 4.295]], "Se": [[8.33, 9.731, 0.08], [9.046, 0.243, 11.269], [4.725, 9.186, 12.73], [11.735, 0.529, 13.537], [10.96, 11.124, 11.646], [4.029, 13.205, 13.849], [1.177, 0.896, 12.289], [4.557, 0.868, 10.574], [11.039, 7.821, 5.553], [1.012, 3.026, 8.294], [1.951, 7.307, 0.013], [4.284, 5.83, 3.044], [7.85, 0.556, 1.466], [6.424, 3.065, 13.209], [10.315, 6.37, 2.142], [11.239, 12.368, 2.541], [0.512, 0.514, 2.293], [2.447, 11.028, 6.992], [12.908, 4.77, 12.581], [11.476, 4.741, 9.08], [12.476, 12.029, 6.298], [13.147, 8.386, 2.482], [4.199, 2.036, 2.219], [5.094, 8.999, 2.049], [9.411, 13.967, 5.365], [4.484, 12.174, 3.483]]}}, "structure_relaxed_by_dft": {"cubic_cell_side_angstrom": 14.129, "positions_angstrom": {"Ge": [[1.439, 9.467, 2.112], [4.967, 4.021, 9.264], [13.804, 6.184, 0.766], [5.423, 5.301, 13.173], [12.903, 12.716, 8.676], [1.12, 7.02, 10.075], [4.303, 3.677, 4.012], [2.993, 13.812, 11.871], [12.838, 10.614, 10.078], [4.587, 10.596, 7.458], [9.881, 6.231, 4.464], [10.045, 11.526, 6.227], [13.049, 4.629, 7.368], [13.464, 6.793, 4.736], [6.081, 10.879, 0.54], [11.984, 10.176, 14.003], [6.537, 2.467, 1.481], [4.825, 10.958, 11.044], [12.253, 6.897, 11.161], [1.217, 9.208, 5.881], [13.218, 10.138, 4.572], [7.056, 8.36, 12.553], [11.429, 0.572, 8.656], [7.489, 13.45, 3.596], [0.423, 1.085, 6.808], [13.637, 12.556, 1.851], [1.795, 6.953, 6.866], [5.834, 10.271, 4.179], [2.819, 4.145, 6.977], [13.269, 13.87, 11.632], [2.175, 6.345, 3.974]], "S": [[2.88, 11.962, 10.547], [6.68, 12.139, 11.241], [6.363, 0.834, 5.067], [0.762, 11.464, 3.412], [2.271, 3.28, 4.873], [7.782, 6.854, 4.626], [6.787, 6.729, 0.118], [5.77, 6.043, 11.054], [11.552, 9.035, 9.057], [5.728, 5.586, 7.497], [0.664, 13.875, 8.767], [2.61, 8.735, 4.054], [7.076, 3.031, 9.69], [10.25, 4.133, 5.175], [8.029, 10.515, 3.805], [4.562, 2.292, 7.433], [7.499, 4.101, 2.664], [0.596, 4.253, 2.062], [5.324, 9.6, 9.341], [13.944, 6.75, 8.161], [10.087, 7.325, 11.959], [13.202, 8.438, 12.875], [5.481, 9.09, 6.043], [12.456, 1.738, 10.393], [13.907, 11.614, 13.975], [5.701, 12.525, 7.286], [9.366, 11.93, 8.447], [2.99, 7.199, 8.865], [12.194, 1.705, 6.882]], "Sb": [[13.515, 2.289, 0.654], [8.061, 5.082, 10.654], [6.206, 3.339, 5.942], [1.312, 4.551, 11.279], [9.303, 3.789, 7.468], [9.637, 9.353, 10.624], [4.285, 13.75, 5.701], [7.994, 8.363, 2.455], [9.408, 4.251, 1.109], [6.168, 0.079, 12.559], [10.571, 2.164, 11.961], [13.205, 4.099, 4.097], [8.034, 6.333, 7.98], [0.809, 9.457, 11.443], [11.325, 2.565, 2.546], [2.843, 4.737, 13.836], [8.776, 0.18, 8.636], [11.905, 0.145, 4.371]], "Se": [[8.322, 9.943, 14.089], [9.117, 0.123, 11.248], [4.663, 9.496, 12.948], [11.668, 0.432, 13.58], [11.177, 11.231, 11.77], [4.054, 13.293, 13.911], [1.11, 1.033, 12.322], [4.525, 1.097, 10.788], [11.316, 7.63, 5.672], [0.877, 3.137, 8.232], [1.969, 7.092, 0.188], [4.442, 5.853, 3.173], [7.997, 0.614, 1.438], [6.575, 3.15, 13.289], [10.556, 6.327, 2.129], [11.365, 12.464, 2.487], [0.576, 0.503, 2.216], [2.311, 11.104, 7.048], [13.14, 4.733, 12.551], [11.184, 4.736, 9.093], [12.616, 12.085, 6.376], [13.364, 8.273, 2.648], [4.335, 2.061, 2.232], [5.387, 8.882, 2.266], [9.493, 13.993, 5.32], [4.528, 12.142, 3.608]]}}, "run_times": ["melt and quench on a learned NEP in LAMMPS, and an anneal on PET-MAD-S 1.6, 6 runs (96 to 104 atoms): 1,085 to 1,301 s each on 4 vCPUs (AMD EPYC).", "r²SCAN+rVV10 relaxation in VASP, 6 runs (96 to 104 atoms): 708 to 1,517 s each on 16 vCPUs (AMD EPYC, Intel Xeon).", "r²SCAN response to a field in VASP, 4 runs (96 to 104 atoms): 1,126 to 3,085 s each on 16 vCPUs (AMD EPYC, Intel Xeon).", "r²SCAN+rVV10 force constants in VASP, 4 runs (96 to 104 atoms): 558 to 1,362 s each on 16 vCPUs (AMD EPYC, Intel Xeon).", "r²SCAN+rVV10 elastic constants in VASP, 6 runs (96 to 104 atoms): 685 to 1,375 s each on 16 vCPUs (AMD EPYC, Intel Xeon).", "HSE06 levels in VASP, 4 runs (96 to 104 atoms): 151 to 314 s each on 16 vCPUs (AMD EPYC, Intel Xeon).", "r²SCAN optical spectrum in VASP, 4 runs (96 to 104 atoms): 531 to 1,177 s each on 16 vCPUs (AMD EPYC)."]}